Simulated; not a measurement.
{"formula": "ScHf3Fe8", "space_group": "R3m", "property": "electric field gradients and quadrupole couplings", "method": {"name": "r²SCAN", "program": "dft", "known_error": "In our tests on 74 crystals, none a known magnet or with a U, 83 quadrupole couplings lay typically 10% from the measured ones, but small ones can be far off, and in four salts with nearly degenerate d orbitals Fe's Mössbauer splittings were mostly 1.6 to 3 times too large."}, "notes": ["The gradients are for atoms at rest. Vzz is the tensor's principal value of largest size. A coupling is the size of eQVzz/h, for the isotope's tabulated quadrupole moment Q (Stone, IAEA, INDC(NDS)-0833, 2021). A site's number counts its element's sites in the structure's order.", "Spin–orbit coupling is left out, which can move the gradients at and beside Hf. In our tests it moved some heavy elements' by next to nothing, and Bi's in Bi₂Se₃ by over half.", "The gradients are those of the magnetic state, whose order, uneven filling of the orbitals or slight distortion can give a site a gradient or an asymmetry that the structure's symmetry forbids. Where it makes a site's atoms differ, the largest is given. An NQR line leaves out the hyperfine field of that order, which would split it.", "The remaining notes are on the crystal's structure and ground state.", "r²SCAN can give a metal moments that are too large, or that the real one lacks, and can choose the wrong order."], "values": {"sites": {"Sc": {"Vzz_1e21_V_per_m2": 0.05, "asymmetry": 0.0, "Vzz_axis": "along c (towards a neighbouring Hf)", "isotope": "45Sc", "quadrupole_coupling_size_MHz": 0.266, "highest_NQR_line_MHz": 0.057}, "Hf1": {"Vzz_1e21_V_per_m2": 2.84, "asymmetry": 0.0, "isotope": "177Hf", "quadrupole_coupling_size_MHz": 232, "highest_NQR_line_MHz": 49.6}, "Hf2": {"Vzz_1e21_V_per_m2": -0.41, "asymmetry": 0.0, "isotope": "177Hf", "quadrupole_coupling_size_MHz": 33.2, "highest_NQR_line_MHz": 7.11}, "Hf3": {"Vzz_1e21_V_per_m2": -2.74, "asymmetry": 0.0, "isotope": "177Hf", "quadrupole_coupling_size_MHz": 224, "highest_NQR_line_MHz": 47.9}, "Fe1": {"Vzz_1e21_V_per_m2": -5.74, "asymmetry": 0.0}, "Fe2": {"Vzz_1e21_V_per_m2": -5.66, "asymmetry": 0.0}, "Fe3": {"Vzz_1e21_V_per_m2": -5.8, "asymmetry": 0.05}, "Fe4": {"Vzz_1e21_V_per_m2": -5.54, "asymmetry": 0.06}}}, "structure": {"cell": {"a": 4.973, "c": 24.357}, "sites": [["Sc", "3a", 0, 0, 0], ["Hf", "3a", 0, 0, 0.1244], ["Hf", "3a", 0, 0, 0.5002], ["Hf", "3a", 0, 0, 0.6258], ["Fe", "3a", 0, 0, 0.3127], ["Fe", "3a", 0, 0, 0.8126], ["Fe", "9b", 0.1663, 0.8337, 0.3963], ["Fe", "9b", 0.1669, 0.8331, 0.8957]], "relaxed_in": "r²SCAN", "starting_structure": "a calculated one from the Alexandria database"}, "ground_state": {"method": "r²SCAN", "program": "dft", "energy_above_hull_meV_per_atom": 0, "magnetic_order": "ferrimagnetic"}, "notes_on_the_results": {"notes": ["At Hf1, Hf2, Hf3, Fe1, Fe2, Fe3 and Fe4, a coarser mesh of k-points may change the gradient by up to a quarter, or by 0.04 × 10²¹ V/m² where it is small."]}, "run_times": {"this_property": ["r²SCAN single point with electric field gradients, 2 runs (12 atoms, spin-polarised): 58 s (500 k-points) and 99 s (1,323 k-points) on 16 vCPUs (AMD EPYC)."]}}